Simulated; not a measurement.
{"formula": "C12H12Cl6Cu2Zr", "space_group": "P2_1/m", "property": "relaxed structure and formation energy", "method": {"name": "r²SCAN+rVV10", "program": "dft", "known_error": "On molecular and organic crystals with hydrogen in our tests, none with a Hubbard U, it put 14 formation energies 0.1 eV per atom below their measured enthalpies, and made volumes 5% too small, on average. Its competing phases and elements may have used any of our builds. Put on one zero, their energies agreed within 0.13 meV per atom in nine of ten, but about one magnetic run in fifty ended in another state."}, "notes": ["The hull is built from a list of measured and predicted phases of these elements, in the same method. Most of those were relaxed by a learned potential and then loosely by DFT, which in a few left the potential's cell as it was.", "In our tests the cohesive energies of 22 transition metals missed by 0.4 eV per atom on average, and a compound carries its elements' errors in proportion.", "The formation energy leaves out zero-point energy, which matters with so much hydrogen.", "An organic compound can lie far above the hull and still keep, since its bonds change only over high barriers.", "The groups are judged by their atoms' distances, and leave out bonds to metals.", "A label such as Cu1 counts that element's sites, in the structure's order.", "Our list of phases has no other structure of this formula, so none was compared.", "r²SCAN binds monovalent Cu in halides too weakly against divalent Cu and the metal, by 0.3 to 0.5 eV for each Cu atom in our tests against measurement. So it makes the real CuCl, CuBr and CuI unstable, and halides with less Cu too stable.", "r²SCAN+rVV10 puts Cu's and Ag's filled d levels too high, so such a compound's gap is typically 0.6 to 1.1 eV too narrow, and can close."], "structure": {"cell": {"a": 5.901, "b": 10.97, "c": 13.296, "beta": 93.12}, "sites": [["Zr", "2e", 0.0812, 0.25, 0.2518], ["Cu", "2e", 0.398, 0.25, 0.0713], ["Cu", "2e", 0.7384, 0.25, 0.4235], ["C", "4f", 0.0362, 0.1861, 0.8521], ["C", "4f", 0.1425, 0.6856, 0.4283], ["C", "4f", 0.2255, 0.1222, 0.8879], ["C", "4f", 0.3228, 0.6223, 0.3871], ["C", "4f", 0.4229, 0.1854, 0.9221], ["C", "4f", 0.4969, 0.6862, 0.3455], ["H", "4f", -0.0061, 0.6364, 0.4507], ["H", "4f", 0.1124, 0.6373, 0.1774], ["H", "4f", 0.226, 0.0234, 0.8869], ["H", "4f", 0.3228, 0.5235, 0.3869], ["H", "4f", 0.366, 0.1374, 0.6876], ["H", "4f", 0.4196, 0.6355, 0.0642], ["Cl", "2e", 0.3392, 0.25, 0.4059], ["Cl", "2e", 0.8299, 0.25, 0.0994], ["Cl", "4f", 0.1475, 0.5869, 0.6728], ["Cl", "4f", 0.3165, 0.0895, 0.1739]], "relaxed_in": "r²SCAN+rVV10", "before_relaxation": {"source": "a measured one from the Crystallography Open Database", "space_group": "P2_1/m", "cell": {"a": 6.121, "b": 11.124, "c": 13.622, "beta": 93.67}, "sites": [["Zr", "2e", 0.0764, 0.25, 0.2485], ["Cu", "2e", 0.398, 0.25, 0.0703], ["Cu", "2e", 0.7073, 0.25, 0.4175], ["C", "4f", 0.0545, 0.1874, 0.8536], ["C", "4f", 0.1582, 0.6893, 0.4284], ["C", "4f", 0.2349, 0.125, 0.8861], ["C", "4f", 0.3299, 0.6279, 0.3894], ["C", "4f", 0.4244, 0.1875, 0.9183], ["C", "4f", 0.4993, 0.6895, 0.3515], ["H", "4f", 0.042, 0.642, 0.452], ["H", "4f", 0.075, 0.645, 0.17], ["H", "4f", 0.23, 0.039, 0.887], ["H", "4f", 0.338, 0.542, 0.39], ["H", "4f", 0.385, 0.146, 0.677], ["H", "4f", 0.443, 0.646, 0.061], ["Cl", "2e", 0.327, 0.25, 0.3992], ["Cl", "2e", 0.8325, 0.25, 0.1], ["Cl", "4f", 0.1422, 0.5918, 0.6774], ["Cl", "4f", 0.3033, 0.0935, 0.1737]]}}, "values": {"formation_energy_eV_per_atom": -0.43, "energy_above_hull_meV_per_atom": 93, "cohesive_energy_eV_per_atom": 4.75, "band_gap_eV": 2.14, "gap_is_direct": false, "least_direct_gap_eV": 2.16, "density_g_per_cm3": 2.27, "volume_Å3_per_atom": 13.02, "magnetic_order": "none", "covalent_groups_of_non_metals_per_formula_unit": {"C6H6": 2}, "dimensions_of_bonding": 1, "is_polar": false, "nearest_neighbours_Å": {"C–H": 1.08, "Cu–C": 2.12, "Cu–Cl": 2.29, "Zr–Cl": 2.44}, "neighbours": {"Zr": "6 Cl (1 at 2.44, 3 at 2.49 and 2 at 2.50 Å) and 2 Cu at 3.12 and 3.13 Å [ZrCl₆ octahedron]", "Cu1 and Cu2": "2 C at 2.12 to 2.17 Å, 3 Cl at 2.29 to 2.56 Å and 1 Zr at 3.12 to 3.13 Å [more C from 2.92 Å]", "C1, C3, C4 and C6": "1 H at 1.08 Å and 2 C at 1.38 to 1.41 Å (C–C–C 120 to 121°)", "C2 and C5": "1 H at 1.09 Å, 2 C at 1.41 to 1.42 Å (C–C–C 119 to 120°) and 1 Cu at 2.12 to 2.17 Å", "H1, H2, H3, H4, H5 and H6": "1 C at 1.08 to 1.09 Å", "Cl1, Cl2, Cl3 and Cl4": "1 Cu at 2.29 to 2.56 Å and 1 Zr at 2.44 to 2.50 Å (Cu–Cl–Zr 81 to 133°)"}, "lowest_mixture_of_other_formulas": [{"formula": "CH4", "space_group": "I-43m", "share_of_atoms": 0.455, "formation_energy_eV_per_atom": -0.258, "structure_is_from": "the Materials Project"}, {"formula": "Cu2ZrCl6", "space_group": "P2_1/c", "share_of_atoms": 0.273, "formation_energy_eV_per_atom": -1.489, "structure_is_from": "our own calculations"}, {"formula": "C", "share_of_atoms": 0.273}], "energy_above_that_mixture_meV_per_atom": 93}, "measured": ["Measured at 298 K: a = 6.121 Å, b = 11.124 Å, c = 13.622 Å and β = 93.67° (Inorganic Chemistry, 1999; COD 4322581). The relaxed volume is 7.2% smaller. In the measured cell, the relaxed fractional coordinates put every atom but H within 0.21 Å of its measured place, and every H within 0.30 Å. A measured place of H is often rough, above all where it was found with X-rays, which hardly see H and put it too near the atom that it is bonded to. One Cu atom's 2 nearest C in the measured crystal lie at a mean of 2.31 Å, and in the relaxed one the same atoms lie at a mean of 2.17 Å. Either the calculation or the measurement may be at fault, since published coordinates are often much less sure than the cell."], "notes_on_the_results": {"notes": ["DFT reaches this structure both by itself and after a learned potential has taken the relaxation's first steps. No distortion of lower symmetry was looked for, except any that an order of spins or orbitals brings, so the crystal may be unstable against one.", "Its volume ends 7% smaller than in the measured structure from which it began. The calculation leaves out thermal and zero-point expansion.", "Through its 6 Cl, Zr shares edges with 2 Cu, and corners with 2 Cu. Through its 2 C and 3 Cl, each Cu shares an edge with 1 Zr, and a corner with 1 Zr.", "The strongest bonds, judged by their lengths, form chains, and the shortest contact between those is H–Cl at 2.77 Å. Between atoms other than H it is C–C at 3.61 Å.", "The formation energy is relative to ω-Zr (lower in r²SCAN+rVV10 than its usual form), fcc Cu, graphite, H₂ molecules and Cl₂ molecules.", "No moments survive from a start with parallel spins.", "The band gap is indirect, from a point near k = (0.27, 0, 0.02) to the zone-boundary point k = (0.5, 0, −0.5). The least direct gap lies at the zone-boundary point k = (0.5, 0, 0). Here k is in the reciprocal axes of the conventional cell."]}, "run_times": {"relaxation_and_ground_state": ["The learned potential PET-MAD, first guess at the structure, which DFT may not use (66 atoms): 25 s on 4 vCPUs (AMD EPYC).", "r²SCAN+rVV10 single point, 2 runs (66 atoms, 12 k-points, spin-polarised): 20 s each on 16 vCPUs (AMD EPYC).", "r²SCAN+rVV10 relaxation, 4 runs (66 atoms): from 14 s (8 k-points, 5 steps) to 34 s (12 k-points, 9 steps) on 16 vCPUs, summing to 95 s.", "r²SCAN+rVV10 single point with band energies, 2 runs (66 atoms, 16 k-points): 37 s (bands at 63 k-points) and 37 s (bands at 50 k-points) on 16 vCPUs (AMD EPYC).", "Together these used 57 vCPU-minutes."]}}